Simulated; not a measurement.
{"formula": "CaMg14MnO16", "space_group": "P4/mmm", "property": "relaxed structure and formation energy", "method": {"name": "r²SCAN+U (U = 1.7 eV on Mn)", "program": "dft", "known_error": "On oxides and halides with a U in our tests, it missed measured formation enthalpies by 0.03 eV per atom and volumes by 1% on average. Its competing phases and elements may have used any of our builds. Put on one zero, their energies agreed within 0.13 meV per atom in nine of ten, but about one magnetic run in fifty ended in another state."}, "notes": ["A learned potential took the relaxation's first steps, and DFT finished it. No distortion of lower symmetry was looked for, except any that an order of spins or orbitals brings, so the crystal may be unstable against one.", "The hull is built from a list of measured and predicted phases of these elements, in the same method. Most of those were relaxed by a learned potential and then loosely by DFT, which in a few left the potential's cell as it was.", "The energies of the metals with a U, and of O₂, F₂ and Cl₂, each have a shift that is fitted to measured formation enthalpies.", "A label such as Mg1 counts that element's sites, in the structure's order.", "The formation energy is relative to fcc Ca, hcp Mg, Mn's fitted energy and O₂'s fitted energy.", "Our list of phases has no other structure of this formula, so none was compared.", "The relaxed crystal is itself among the listed phases, one from the Materials Project.", "In our tests on oxides of divalent Mn or Ni, the gap in r²SCAN with a U was mostly too narrow, by up to 1.8 eV.", "r²SCAN+U can choose the wrong magnetic order, or give one to a crystal that really has none."], "values": {"formation_energy_eV_per_atom": -2.952, "energy_above_hull_meV_per_atom": 43, "band_gap_eV": 3.31, "density_g_per_cm3": 3.68, "volume_Å3_per_atom": 9.74, "magnetic_order": "antiferromagnetic", "kind_of_order_is_decided_in_this_method": true, "net_moment_μB_per_formula_unit": 0.0, "dimensions_of_bonding": 3, "is_polar": false, "nearest_neighbours_Å": {"Mg–O": 2.02, "Ca–O": 2.14, "Mn–O": 2.14}, "neighbours": {"Ca": "6 O (2 at 2.14 and 4 at 2.24 Å) [CaO₆ octahedron]", "Mg1": "6 O (2 at 2.02, 2 at 2.09 and 2 at 2.14 Å) [MgO₆ octahedron]", "Mg2, Mg3 and Mg4": "6 O at 2.08 to 2.18 Å [MgO₆ octahedron, angles 86 to 95°]", "Mn": "6 O (2 at 2.14 and 4 at 2.17 Å) [MnO₆ octahedron]", "O1": "2 Ca at 2.14 Å and 4 Mg at 2.18 Å", "O2": "2 Mn at 2.14 Å and 4 Mg at 2.14 Å", "O3 and O4": "6 Mg at 2.08 to 2.14 Å", "O5": "5 Mg (1 at 2.02, 2 at 2.14 and 2 at 2.15 Å) and 1 Ca at 2.24 Å", "O6": "5 Mg (1 at 2.09, 2 at 2.11 and 2 at 2.14 Å) and 1 Mn at 2.17 Å"}, "shortest_distances_of_other_pairs_Å": {"Mg–Mg": 2.97, "Mg–Mn": 2.99, "Ca–Mg": 3.04}, "lowest_mixture_of_other_formulas": [{"formula": "MgO", "space_group": "Fm-3m", "share_of_atoms": 0.875, "formation_energy_eV_per_atom": -3.047, "structure_is_from": "the Materials Project"}, {"formula": "CaO", "space_group": "Fm-3m", "share_of_atoms": 0.062, "formation_energy_eV_per_atom": -3.293, "structure_is_from": "the Materials Project"}, {"formula": "MnO", "space_group": "Fm-3m", "share_of_atoms": 0.062, "formation_energy_eV_per_atom": -1.97, "structure_is_from": "the Materials Project"}], "energy_above_that_mixture_meV_per_atom": 43}, "structure": {"cell": {"a": 8.527, "c": 4.287}, "sites": [["Ca", "1a", 0, 0, 0], ["Mg", "2f", 0, 0.5, 0], ["Mg", "4j", 0.2523, 0.2523, 0], ["Mg", "4m", 0.2558, 0, 0.5], ["Mg", "4o", 0.2485, 0.5, 0.5], ["Mn", "1c", 0.5, 0.5, 0], ["O", "1b", 0, 0, 0.5], ["O", "1d", 0.5, 0.5, 0.5], ["O", "2e", 0, 0.5, 0.5], ["O", "4k", 0.2504, 0.2504, 0.5], ["O", "4l", 0.2629, 0, 0], ["O", "4n", 0.245, 0.5, 0]], "relaxed_in": "r²SCAN+U (U = 1.7 eV on Mn)", "before_relaxation": {"source": "a calculated one from the Materials Project", "space_group": "P4/mmm", "cell": {"a": 8.629, "c": 4.339}, "sites": [["Ca", "1a", 0, 0, 0], ["Mg", "2f", 0, 0.5, 0], ["Mg", "4j", 0.252, 0.252, 0], ["Mg", "4m", 0.2555, 0, 0.5], ["Mg", "4o", 0.2483, 0.5, 0.5], ["Mn", "1c", 0.5, 0.5, 0], ["O", "1b", 0, 0, 0.5], ["O", "1d", 0.5, 0.5, 0.5], ["O", "2e", 0, 0.5, 0.5], ["O", "4k", 0.25, 0.25, 0.5], ["O", "4l", 0.2625, 0, 0], ["O", "4n", 0.2451, 0.5, 0]]}}, "notes_on_the_results": {"notes": ["Through its 6 O, Ca shares edges with 12 Mg, and corners with 2 Ca (Ca–O–Ca 180°) and 4 Mg. Through its 6 O, each Mg shares edges with 0 to 2 Ca, 10 to 12 Mg and 0 to 2 Mn, and corners with 0 to 2 Ca, 2 to 6 Mg (Mg–O–Mg 175 to 180°) and 0 to 2 Mn. Through its 6 O, Mn shares edges with 12 Mg, and corners with 4 Mg and 2 Mn (Mn–O–Mn 180°).", "Occupations of the d shells' natural orbitals, out of 1 for each spin, with U = 1.7 eV on Mn: Mn, majority 1.00 × 4, 0.99 and minority 0.11, 0.10, 0.04 × 3.", "Whether the band gap is direct is left open, since the calculated cell, of 64 atoms, is nearly 32 copies of a smaller one, whose bands it folds together."]}, "run_times": {"relaxation_and_ground_state": ["The learned potential PET-OMat, first guess at the structure, which DFT may not use (32 atoms): 8 s on 4 vCPUs (Intel Xeon).", "r²SCAN+U single point, 8 runs (spin-polarised): from 16 s (64 atoms, 3×3×3 k-mesh, light settings) to 62 s (64 atoms, 16 k-points, light settings) on 4 vCPUs, summing to 4.7 min.", "r²SCAN+U single point, 2 runs (64 atoms, 16 k-points, spin-polarised, light settings): 13 to 14 s each on 16 vCPUs (AMD EPYC).", "r²SCAN+U relaxation (32 atoms, 32 k-points, spin-polarised, 5 steps): 57 s on 4 vCPUs (Intel Xeon Platinum 8175M).", "r²SCAN+U single point with band energies (64 atoms, 54 k-points, bands at 52 k-points, spin-polarised): 6 s on one H100 GPU.", "r²SCAN+U single point with band energies (64 atoms, 54 k-points, bands at 28 k-points, spin-polarised): 63 s on 16 vCPUs (Intel Xeon Platinum 8259CL).", "r²SCAN+U single point with band energies (64 atoms, 54 k-points, bands at 18 k-points, spin-polarised): 2.8 min on 4 vCPUs (Intel Xeon Platinum 8175M).", "Together these used 58 vCPU-minutes and 6 s of an H100."]}}